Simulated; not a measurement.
{"formula": "Cs2SbCl4F2", "space_group": "P-1", "property": "effective masses", "method": {"name": "r²SCAN+rVV10 without spin–orbit coupling or phonons, as the bare bands' conductivity masses, averaged over each edge's carriers at 300 K", "program": "The DFT code and BoltzTraP2 26.3.1"}, "notes": ["A carrier's mass is the harmonic mean over directions.", "The distance to the next band is the least at one k-point, among the states within 0.1 eV of the edge.", "The moments are held in their order, which a real crystal may have lost at 300 K. Another order, even of nearly the same energy, can halve or double a heavy mass.", "Values are capped at 50 mₑ. A heavier mass is only rough, and the interpolation's noise can make it far too light.", "The remaining notes are on the crystal's structure and ground state.", "r²SCAN+rVV10 can choose the wrong magnetic order, or give one to a crystal that really has none."], "caution": "Some of these results are doubtful; see the notes after them.", "structure": {"cell": {"a": 5.928, "b": 6.905, "c": 6.98, "alpha": 62.17, "beta": 81.74, "gamma": 78.93}, "sites": [["Cs", "2i", 0.3263, 0.3391, 0.3137], ["Sb", "1a", 0, 0, 0], ["Cl", "2i", 0.1832, 0.8447, 0.3573], ["Cl", "2i", 0.2151, 0.329, 0.8358], ["F", "2i", 0.2571, 0.8212, 0.8982]], "relaxed_in": "r²SCAN+rVV10", "starting_structure": "a calculated one from the Alexandria database"}, "values": {"electron_mass_mₑ": 5.7, "electron_masses_by_direction_mₑ": {"at 5° from [01−1]": 2.1, "at 5° from [011]": 29, "at 2° from the normal to the bc plane": "over 50"}, "electron_density_of_states_mass_mₑ": 9.4, "effective_density_of_conduction_states_at_300_K_per_cm3": 7.3e+20, "distance_to_the_next_conduction_band_of_its_spin_eV": 3.26, "hole_mass_mₑ": 5.9, "hole_masses_by_direction_mₑ": {"at 7° from [01−1]": 2.4, "at 8° from [011]": 14, "at 4° from the normal to the bc plane": 42}, "hole_density_of_states_mass_mₑ": 9.8, "effective_density_of_valence_states_at_300_K_per_cm3": 7.7e+20, "distance_to_the_next_valence_band_of_its_spin_eV": 1.97}, "ground_state": {"method": "r²SCAN+rVV10", "program": "dft", "energy_above_hull_meV_per_atom": 81, "magnetic_order": "antiferromagnetic"}, "notes_on_the_results": {"notes": ["Electrons: 2.08 mₑ at 5° from [01−1], 28.7 at 5° from [011] and 130 at 2° from the normal to the bc plane, with a harmonic mean of 5.72. Their density-of-states mass, with all bands and valleys, is 9.42 mₑ. At the edge's own wavevector, the next band of its spin lies 3.64 eV higher. Among the states within 0.1 eV of the edge, that vertical distance falls to about 3.26 eV.", "The gap of these bands, 0.45 eV, is well under HSE06's, 1.11, so their edges may be other states than the real ones, or have other shapes.", "The magnetic cell is twice as large as the crystal's primitive cell. That folds the bands, so the next band can be the same one, brought from another wavevector.", "The remaining notes are on the crystal's structure and ground state.", "The crystal's relaxation began in space group C2/m with 9 atoms in the primitive cell, and didn't keep that symmetry.", "In r²SCAN+rVV10, a gap as narrow as this crystal's is often half the real one, or less.", "By the formula's charges, its Sb has a partly filled s shell, so in the real crystal those ions may split into two valences, and have no moments. In our tests the lowest forms of BaBiO₃, SrBiO₃ and BiO₂ had two Bi sites and no moments."], "on_the_method": {"known_error": "We have no test on magnets or on bands as narrow as its electrons' and holes', whose masses depend strongly on the functional, and whose real carriers often hop as small polarons."}}, "run_times": {"this_property": ["r²SCAN+rVV10 single point with band energies, 6 runs (18 atoms, 90 k-points, spin-polarised): from 19 s (bands at 2 k-points) to 87 s (bands at 297 k-points) on 16 vCPUs, summing to 5.2 min.", "BoltzTraP2, band interpolation and Boltzmann transport (18 atoms, 4 bands, 430 irreducible k-points): 8 s on 4 vCPUs (AMD EPYC).", "Together these used 83 vCPU-minutes."]}}